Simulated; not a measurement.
{"formula": "Sr2LaPd4Ge4", "space_group": "Immm", "property": "electric field gradients and quadrupole couplings", "method": {"name": "r²SCAN", "program": "our DFT code", "known_error": "In our tests on 74 crystals, 83 quadrupole couplings of various elements lay typically 10% from the measured ones, and within 25% four times in five, though small ones can be far off."}, "notes": ["The gradients are for atoms at rest. Vzz is the tensor's principal value of largest size. A coupling is the size of eQVzz/h, for the isotope's tabulated quadrupole moment Q (Stone, IAEA, INDC(NDS)-0833, 2021). A site's number counts its element's sites in the structure's order."], "caution": "Some of these results are doubtful; see the notes after them.", "structure": {"cell": {"a": 4.344, "b": 4.398, "c": 24.999}, "sites": [["Sr", "4i", 0, 0, 0.3535], ["La", "2b", 0, 0.5, 0.5], ["Pd", "4i", 0, 0, 0.0982], ["Pd", "4j", 0.5, 0, 0.2491], ["Ge", "4i", 0, 0, 0.1993], ["Ge", "4j", 0.5, 0, 0.4509]], "relaxed_in": "r²SCAN", "starting_structure": "a calculated one from the Open Quantum Materials Database"}, "values": {"sites": {"Sr": {"Vzz_1e21_V_per_m2": 1.06, "asymmetry": 0.19, "isotope": "87Sr", "quadrupole_coupling_size_MHz": 7.79, "highest_NQR_line_MHz": 1.29}, "La": {"Vzz_1e21_V_per_m2": -4.19, "asymmetry": 0.77, "Vzz_axis": "along a", "isotope": "139La", "quadrupole_coupling_size_MHz": 20.9, "highest_NQR_line_MHz": 4.19}, "Pd1": {"Vzz_1e21_V_per_m2": 13.2, "asymmetry": 0.26, "isotope": "105Pd", "quadrupole_coupling_size_MHz": 211, "highest_NQR_line_MHz": 62.5}, "Pd2": {"Vzz_1e21_V_per_m2": 4.91, "asymmetry": 0.04, "isotope": "105Pd", "quadrupole_coupling_size_MHz": 78.4, "highest_NQR_line_MHz": 23.5}, "Ge1": {"Vzz_1e21_V_per_m2": 2.05, "asymmetry": 0.5, "isotope": "73Ge", "quadrupole_coupling_size_MHz": 9.71, "highest_NQR_line_MHz": 1.59}, "Ge2": {"Vzz_1e21_V_per_m2": 3.7, "asymmetry": 0.93, "isotope": "73Ge", "quadrupole_coupling_size_MHz": 17.5, "highest_NQR_line_MHz": 2.71}}}, "ground_state": {"method": "r²SCAN", "program": "our DFT code", "energy_above_hull_meV_per_atom": 0, "magnetic_order": "none"}, "notes_on_the_results": {"notes": ["The gradient at Pd1 and Pd2 is what is left of large parts that cancel. In our repeats of gradients over 0.3 × 10²¹ V/m² that passed our other checks, our DFT code's and VASP's sizes differed by over a quarter at 3 of 36 sites of Pd and 12 of 55 of Pt.", "At Sr, Pd1, Pd2, Ge1 and Ge2, a coarser mesh of k-points may change the gradient by up to a quarter, or by 0.04 × 10²¹ V/m² where it is small.", "Where the asymmetry is near 1, Vzz's sign and axis say little."]}, "run_times": {"this_property": ["Our DFT code, r²SCAN single point with electric field gradients (11 atoms, 880 k-points): 22 s on 16 vCPUs (AMD EPYC).", "Our DFT code, r²SCAN single point with electric field gradients (11 atoms, 400 k-points): 38 s on 4 vCPUs (AMD EPYC).", "Together these used 8.4 vCPU-minutes."]}}